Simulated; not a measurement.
{"property": "binding of a point defect to a dislocation", "host": "SiC", "host_structure": "zinc-blende", "dislocation": "Lomer edge dislocation", "burgers_vector": "1/2⟨110⟩, 3.08 Å long", "line": "⟨110⟩", "glide_plane": "{001}", "core": "Si core", "form": "5/7 ring (rings as seen along the line)", "defect": "O in place of C", "series": ["Substitutes for C, and its vacancy, at the Lomer edge dislocation (Si core) in 3C-SiC, by defect", "O in place of C at the dislocations of 3C-SiC, by dislocation"], "definition": "The defect's energy in the perfect crystal less that at its best place found at the core, each over the same cell without it, so that a positive value means attraction. The defect is defined by the atoms added and removed, and may take any shape. The main value has the Fermi level at the middle of each method's own gap, and on each side the charge that HSE06 makes stable there, among those found. The cores' own bands keep their filling.", "cell": "A periodic cell of 560 atoms, 12.3 Å long along the line, has two straight dislocations of opposite sign. Each lies 15 Å from the nearest other, and the cell was strained to cancel its mean stress, except along the line. The two cores are chemically unlike. One dislocation takes the defect.", "method": "Plane-wave PAW DFT in our DFT code, at 0 K, with no vibrations or spin–orbit coupling. Every run has a cutoff of 330 eV (the middle of its fade, and below the program's default for many elements) and Gaussian smearing of 0.01 eV. r²SCAN relaxed the structures, at its own lattice. The values in HSE06 and a dielectric-dependent r²SCAN hybrid (15.3% exact exchange, which is 1/ε∞ in r²SCAN) are single points on those. Each supercell's energy follows our DFT code's search for lower electronic states, magnetic ones included. The reference is a perfect supercell of 576 atoms with the same length along the line. Forces are under 0.02 eV/Å, at the k-point (¼, ¼, ¼). Charged cells have Kumagai and Oba's correction, with r²SCAN's static permittivity (a mean of 9.8), and the two cells are aligned by the potential at the atoms farthest from the cores. A charge counts only where our own test finds its carriers bound to the defect, and not spread through the cell or along a core. A carrier that only a hybrid's own relaxation would trap is missed.", "search": "At the core the learned potential PET-MAD made 54 relaxations, from unlike sites and from random leaps. At each charge of the main search another learned potential relaxed 32 starts. DFT relaxed 14 structures: the lowest of those and some sites picked for their strain or bonding, and at other charges its own lowest and some with a bond opened. The perfect crystal was searched likewise, with 9 in DFT.", "known_errors": "This kind of calculation missed its small check against measurements. In Si, r²SCAN binds neutral O 44% and neutral B 90% more strongly than measured, and neutral Au 53% more weakly, though measurements average over sites. A weaker check of sites, mostly against images of nitride alloys, passed with 9 of 10: in eight cases in GaN, AlN and diamond (four from one experiment) r²SCAN puts the solute on the observed side of the core, as its size alone would, and in GaN it picks the dislocation that gathers more Al, but not the one that gathers more Mg. Binding energies in other hosts, and the charge levels, are unchecked. In 15 repeats, a cell with 1.8 times the atoms changed r²SCAN's binding by 0.025 eV (3%) on average, and by up to 0.08 eV (20%) for a charged dopant in GaAs. In 5, a longer line changed it by 0.016 eV (1%) on average. In 29 random cases, two searches from different seeds, one twice as wide and neither with exchanges of atoms, gave main values within 0.05 eV in 25. For a vacancy and an interstitial in SiC they differed by 0.6 and 0.7 eV (19 and 66%). In 6 cases the energy at some charge differed by over 0.1 eV, so the other charges and the levels are less sure. On 67 bindings in 14 semiconductors, r²SCAN in VASP differed by 0.024 eV (2%) on average, and at most by 0.18 eV (43%), for Cu in InP. That leaves out five in which VASP ended in another spin state, and those in which it gave no value. In 58 tests of r²SCAN, PBEsol and RPBE on small cells, these settings gave forces within 0.5% of those at 600 eV with the default cores.", "doubts": ["Some of these results are doubtful; see the notes after them."], "charge": {"at_the_core": 2, "in_the_perfect_crystal": 2}, "binding_energy_eV": {"r²SCAN": 1.48, "HSE06": 1.52, "dielectric-dependent r²SCAN hybrid": 1.63}, "by_charge": {"+2": {"r²SCAN at the core": "2 Si at 1.72 Å, 0.0 μB", "r²SCAN in the perfect crystal": "4 Si at 2.00–2.01 Å, 0.0 μB", "binding_eV": {"r²SCAN": 1.48, "HSE06": 1.52}}, "+1": {"r²SCAN at the core": "2 Si at 1.71 Å, 1.0 μB", "r²SCAN in the perfect crystal": "4 Si at 2.00–2.02 Å, 1.0 μB", "binding_eV": {"r²SCAN": 1.76, "HSE06": 1.79}}, "0": {"r²SCAN at the core": "2 Si at 1.68 Å, 0.0 μB", "r²SCAN in the perfect crystal": "4 Si at 2.01–2.03 Å, 0.0 μB", "binding_eV": {"r²SCAN": 2.02, "HSE06": 2.08}}, "−2": {"r²SCAN at the core": "leaves electrons in a band", "r²SCAN in the perfect crystal": "leaves electrons in a band"}}, "charge_levels": {"about": "Transitions between the charges that count, in eV above the perfect crystal's valence edge, so with no shallow, hydrogen-like ones. HSE06 has only the charges that r²SCAN makes stable in or near its gap, at the core or in the crystal. The core's are given only within the window in which the clean core stays neutral, as judged by the clean array's bands and by opening a bond to trap two carriers.", "r²SCAN": {"crystal's_gap": 1.72, "in_the_perfect_crystal": {"+2/+1": 1.43, "+1/0": 1.69}, "window": [0.34, 1.66], "at_the_core": {"+2/+1": 1.16, "+1/0": 1.43}, "binding_eV_with_the_Fermi_level_at_the_window's_ends": [1.48, 1.99]}, "HSE06": {"crystal's_gap": 2.23, "in_the_perfect_crystal": {"+2/+1": 1.88, "+1/0": 2.18}, "window": [0.34, 2.18], "at_the_core": {"+2/+1": 1.62, "+1/0": 1.89}, "binding_eV_with_the_Fermi_level_at_the_window's_ends": [1.52, 2.08]}}, "by_place": {"about": "r²SCAN's binding at each unlike place that it relaxed, with the charge 0 there and in the perfect crystal. It leaves out 1 where the defect didn't hold that charge or the other dislocation changed, which may be lower. ", "columns": ["x from the core's middle (Å)", "y", "the clean site's volume (% over the crystal's)", "nearest atoms", "binding (eV)"], "rows": [[0.0, 1.9, 32.7, "2 Si at 1.68 Å", 2.02], [-1.7, -0.3, 4.3, "3 Si at 1.75–1.89 Å"], [-7.4, -7.1, 0.0, "3 Si at 1.86–1.89 Å", 0.19, "between the dislocations"]]}, "structures_in_r²SCAN": {"about": "Of the main states. Atoms are given in Å from the guest, with z along the line, and at the core y normal to {001}. The crystal's nearest neighbours are 1.89 Å apart. A Löwdin charge depends on its basis, and suits only a comparison of the two places.", "clean_core": {"period_ang": 3.08, "in_6.16_ang_of_line": {"rings_of_3_4_5_or_7_atoms": {"5": 4, "7": 4}, "atoms_without_their_four_usual_neighbours": {"Si bonded to 3 C and 1 Si": 4}}, "shortest_and_longest_bonds_ang": {"Si–C": [1.8, 2.18], "Si–Si": [2.3, 2.3]}, "least_and_greatest_bond_angle_deg": [97, 129]}, "at_the_core": {"ang_from_the_core's_middle": 1.7, "side": "away from the extra half-plane (stretched)", "clean_site's_Voronoi_volume_percent_over_the_crystal's": 32.7, "clean_site's_neighbours": {"Si": 4}, "electron's_potential_energy_at_the_clean_site_over_the_far_atoms'_eV": -0.85, "nearest_atoms": "2 Si at 1.72 Å", "ang_off_its_site": 0.5, "host_atoms_that_moved_over_0.3_bonds": 0, "Lowdin_charge_e": -0.79, "moment_added_to_the_cell_muB": 0.0, "charge_correction_eV": 0.36, "atoms": ["O 0.00 0.00 0.00", "Si 0.00 0.79 -1.53", "Si 0.00 0.80 1.53", "C -1.60 1.90 -1.54", "C -1.60 1.90 1.54", "C 1.60 1.90 -1.54", "C 1.60 1.90 1.54", "Si -2.46 -1.67 0.00", "Si 2.46 -1.67 0.00", "C 0.00 -0.49 -2.99", "C 0.00 -0.48 2.99"]}, "in_the_perfect_crystal": {"nearest_atoms": "4 Si at 2.00–2.01 Å", "ang_off_its_site": 0.0, "host_atoms_that_moved_over_0.3_bonds": 0, "Lowdin_charge_e": -0.68, "moment_added_to_the_cell_muB": 0.0, "charge_correction_eV": 0.39, "atoms": ["O 0.00 0.00 0.00", "Si -0.94 0.67 -1.63", "Si -0.94 0.67 1.64", "Si 0.00 -2.01 0.00", "Si 1.90 0.67 0.00", "C -2.65 -0.01 -1.52", "C -0.88 2.50 -1.52", "C -2.65 -0.01 1.53", "C -0.88 2.50 1.53", "C -1.77 -2.50 0.00", "C 0.01 -0.01 -3.06", "C 0.89 -2.50 -1.53", "C 1.76 2.50 0.00", "C 2.65 -0.01 -1.53", "C 0.89 -2.50 1.54", "C 2.65 -0.01 1.54", "C 0.01 -0.01 3.06"]}}, "notes_on_the_results": {"doubts": ["So whatever happens over about 5 Å from a core may owe more to the cell than to a lone dislocation."]}, "run_times": ["r²SCAN relaxation of the host alone in the dipole's cell, with a search for lower electronic states, in our DFT code (560 atoms): 261 s on 16 vCPUs (AMD EPYC).", "a search of a defect's sites and shapes, with the learned potential PET-MAD, 2 runs (560 to 576 atoms): 303 to 481 s each on 16 vCPUs (AMD EPYC).", "r²SCAN relaxation of the defect in the dipole's cell, with a search for lower electronic states, in our DFT code, 14 runs (560 atoms): 19 to 70 s each on one H100.", "relaxations with a learned potential, and not DFT, 8 runs (560 to 576 atoms): 6 to 14 s each on one shared H100.", "HSE06 single point of the defect in the dipole's cell, with a search for lower electronic states, in our DFT code, 3 runs (560 atoms): 29 to 33 s each on one H100.", "HSE06 single point of the host alone in the dipole's cell, with a search for lower electronic states, in our DFT code (560 atoms): 32 s on one H100.", "r²SCAN relaxation of carriers that the clean core traps, in the dipole's cell, with a search for lower electronic states, in our DFT code, 2 runs (560 atoms): 277 to 365 s each on 16 vCPUs (AMD EPYC).", "dielectric-dependent r²SCAN hybrid single point of the defect in the dipole's cell, with a search for lower electronic states, in our DFT code (560 atoms): 38 s on one H100.", "dielectric-dependent r²SCAN hybrid single point of the host alone in the dipole's cell, with a search for lower electronic states, in our DFT code (560 atoms): 39 s on one H200.", "r²SCAN relaxation of the host alone in the perfect supercell, with a search for lower electronic states, in our DFT code (576 atoms): 245 s on 16 vCPUs (AMD EPYC).", "r²SCAN relaxation of the defect in the perfect supercell, with a search for lower electronic states, in our DFT code, 9 runs (576 atoms): 18 to 31 s each on one H100.", "HSE06 single point of the defect in the perfect supercell, with a search for lower electronic states, in our DFT code, 3 runs (576 atoms): 29 to 31 s each on one H100.", "HSE06 single point of the host alone in the perfect supercell, with a search for lower electronic states, in our DFT code (576 atoms): 29 s on one H200.", "dielectric-dependent r²SCAN hybrid single point of the defect in the perfect supercell, with a search for lower electronic states, in our DFT code (576 atoms): 39 s on one H100.", "dielectric-dependent r²SCAN hybrid single point of the host alone in the perfect supercell, with a search for lower electronic states, in our DFT code (576 atoms): 36 s on one H200."]}